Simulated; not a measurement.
{"formula": "CsCo2PuBr8", "space_group": "R-3", "property": "magnetic ordering temperature, exchange couplings and magnons", "method": {"name": "r²SCAN+U (U = 2.3 eV on Co and 1 eV on Pu) fit to collinear orders' energies, with a classical Monte Carlo", "program": "The DFT code and UppASD 6.0.2", "known_error": "On oxides and fluorides with a U it was mostly too low, and came within a quarter of the measured ordering temperature for 7 of 9 in our first test but only 1 of 11 in a second, where it gave 0.1 to 2 times the measured one, and it was far too high for a ferromagnetic iodide."}, "notes": ["These values belong to the calculated collinear order, which may well not be the real one, and another order would have others.", "The couplings are from the energies of collinear orders, with the relaxed crystal held. 14 runs were made, in cells of up to 24 atoms. The k-meshes have 12 to 25 points.", "The Curie–Weiss temperature is much rougher than an ordering temperature, and can have the wrong sign where couplings compete.", "With a U the couplings and magnons may still be too strong. Classical spins order too low, which can hide that in the temperature.", "The remaining notes are on the crystal's structure and ground state.", "In our tests on five chlorides and bromides, the gap in r²SCAN with a U was up to 1.5 eV too narrow.", "r²SCAN+U can choose the wrong magnetic order, or give one to a crystal that really has none."], "caution": "Some of these results are doubtful; see the notes after them.", "values": {"curie_temperature_K": null}, "structure": {"cell": {"a": 6.935, "c": 29.778}, "sites": [["Cs", "3a", 0, 0, 0], ["Co", "6c", 0, 0, 0.2494], ["Pu", "3b", 0, 0, 0.5], ["Br", "6c", 0, 0, 0.3281], ["Br", "18f", -0.0073, 0.3403, 0.4445]], "relaxed_in": "r²SCAN+U (U = 2.3 eV on Co and 1 eV on Pu)", "starting_structure": "a calculated one from the Alexandria database"}, "ground_state": {"method": "r²SCAN+U", "program": "dft", "energy_above_hull_meV_per_atom": 59, "magnetic_order": "ferrimagnetic", "kind_of_order_is_decided_in_this_method": false}, "notes_on_the_results": {"notes": ["Because of the f moments of Pu, none of the figures below is given as a value.", "They are fitted to E = −Σ J e·e over pairs of unit vectors, so a positive J favours parallel spins. There are 7 couplings, out to 8.4 Å, which take in those of longer bonds. Of the couplings, 2 are too small to tell from none, and taken as none. The fit misses the energies by 0.02 meV per spin, where those energies span 47 meV per spin. The spins are Co 3.0 and Pu 5.0 μB, by the orders' net moments. Spin–orbit coupling is left out, and the functional describes the f moments of Pu badly, so what follows may be far from the truth. One of the orders lies 45 meV per spin below the calculated order.", "The chief couplings in meV, each with the first atom's number of such neighbours and how their spins lie: Co–Pu −0.26 (3 at 4.70 Å, opposed), −0.27 (3 at 8.38 Å, opposed); Co–Co −0.20 (3 at 6.35 Å, parallel), +0.05 (3 at 6.41 Å, parallel), −17.1 (6 at 6.93 Å, parallel).", "All of one atom's couplings add up to: Co −102, Pu +3.16 meV. In such a sum each counts as positive where it favours this order. In the model, parallel spins lie 2.1 meV per spin above this order, with the structure held.", "Cooled in UppASD, the model ends in a spiral or canted state, 50 meV per spin below this order. In that state the Co–Co pairs at 6.93 Å that are parallel in this order have a mean cosine of −0.50, and the Co–Pu pairs at 8.38 Å that are opposed in this order have a mean cosine of −0.01.", "In a classical Monte Carlo (UppASD) the cooled state orders at 62 K, against 199 K in mean field. That state isn't the collinear order that was calculated. In one direction its order has next to no stiffness, since its layers or chains are hardly coupled or since couplings cancel, and a lone layer or chain of such spins never quite orders. So the Monte Carlo's figure is only an estimate: the temperature at which the order spreads across the finite sample that was simulated, or across one of its layers. Whether and where the real crystal orders would depend on its anisotropy and on quantum fluctuations, which are left out. The Curie–Weiss temperature is −176 K for these classical spins. In a ferrimagnet the Curie–Weiss temperature describes only the susceptibility far above the transition, and says little about the transition itself.", "With the same couplings, quantum spins that all had one S would have mean-field and Curie–Weiss temperatures (S + 1)/S times as large as these classical ones. But the model's moments differ in size, and if the real spins do too, no such factor holds.", "The remaining notes are on the crystal's structure and ground state.", "The ground state's moments on plutonium are the spins alone, without the orbital moments that spin–orbit coupling brings. The real moments on plutonium, and their order, may be quite different, or they may vanish.", "The magnetic order is undecided, since the lowest states are too close to rank with confidence."]}, "run_times": {"this_property": ["r²SCAN+U single point, 3 runs (12 atoms, 25 k-points, spin-polarised): 53 s to 1.8 min each on 4 vCPUs (Intel Xeon), summing to 3.6 min.", "r²SCAN+U single point, 11 runs (24 atoms, spin-polarised): from 35 s (16 k-points) to 11 min (12 k-points) on 16 vCPUs (Intel Xeon), summing to 44 min.", "UppASD, classical Heisenberg Monte Carlo temperature scan with the model's ground state (3 spins and 24 couplings per cell, supercells of some thousands of spins): 2.0 min on 16 vCPUs (AMD EPYC).", "Together these used 13 vCPU-hours."]}}